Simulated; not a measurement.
{"formula": "CuCl2·2H2O", "space_group": "Pmna", "property": "band gap", "method": {"name": "HSE06, without phonons or spin–orbit coupling", "program": "dft", "known_error": "In our tests on nine magnetic oxides of copper, HSE06's gap was always wider than the measured one, by 1.4 eV on average."}, "notes": ["Whether the gap is direct is judged in the zone of the magnetic cell, which is twice as large as the crystal's primitive cell and folds its bands.", "Excitations within a partly filled d shell can absorb light far below this gap.", "The remaining notes are on the crystal's structure and ground state.", "r²SCAN+rVV10 can choose the wrong magnetic order, or give one to a crystal that really has none."], "structure": {"cell": {"a": 7.978, "b": 3.699, "c": 7.24}, "sites": [["Cu", "2a", 0, 0, 0], ["O", "4e", 0.241, 0, 0], ["H", "8i", 0.1883, 0.1388, 0.4156], ["Cl", "4h", 0, 0.3888, 0.2458]], "relaxed_in": "r²SCAN+rVV10", "starting_structure": "a measured one from the Crystallography Open Database"}, "values": {"band_gap_eV": 3.66, "gap_type": "direct", "least_direct_gap_eV": 3.66, "sizes_of_the_largest_moments_within_atomic_spheres_μB": {"Cu": 0.75}}, "ground_state": {"method": "r²SCAN+rVV10", "program": "dft", "energy_above_hull_meV_per_atom": 0, "band_gap_eV": 1.5, "magnetic_order": "antiferromagnetic"}, "run_times": {"this_property": ["HSE06 single point with band energies (36 atoms, 3×3×3 k-mesh, bands at 7 k-points, spin-polarised): 1.8 min on 16 vCPUs (AMD EPYC)."]}}